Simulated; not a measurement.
{"formula": "NbPt12Zn3", "space_group": "P4/mmm", "property": "orbital make-up of the electronic states", "method": {"name": "r²SCAN, with Löwdin's projections of the states", "program": "our DFT code", "known_error": "In our tests on 61 crystals, our DFT code and VASP agreed within 0.05 eV on a centre and 1 point on a share nine times in ten, but another choice of orbitals often changes a share by 10 to 60% of itself, and typically moves a centre by 0.1 eV, or by 0.3 for an early metal's d and 0.7 for a metal's p."}, "notes": ["Our DFT code projects the states on free atoms' orbitals, made orthogonal by Löwdin's method, and our own script averages over energy, so counts and shares are approximate.", "A shell's centre is the mean energy of the middle 80% of its filled states, over all its element's atoms, and its marks are the means around their 10% and 90% points. Its count includes its share of the bonds, so a formally empty shell has one too.", "In our tests against measurement (in arXiv:1505.05245 and arXiv:2007.11150), r²SCAN put the d states of Zn and Cd 1.6 to 3.2 eV too high.", "Energies are from the Fermi level, and states are counted down to −12 eV, or −17 for Nb 4d and Zn 3d. A shell may have gaps between its marks, so its centre is a mean and needn't be a level. Weight in a distant band can pull a mark far out, and the centre too.", "Densities of states are of both spins, and are converged to about 5%, except beside narrow peaks and in dips. Those at the Fermi level are averaged over about 0.1 eV, so beside a steep edge they take in its tail.", "The rest of the states lies in shells that aren't named, such as most elements' outer s, or in no orbital, as between the atoms. Most metals' empty p shells aren't projected on, so their neighbours' counts and shares take in part of that weight.", "These states are calculated without spin–orbit coupling, which would split Pt 5d."], "values": {"filled_shells": {"Nb 4d": {"electrons_per_atom": 4.1, "centre_eV": -3.92, "lower_mark_eV": -6.7, "upper_mark_eV": -0.8}, "Pt 5d": {"electrons_per_atom": 9.0, "centre_eV": -3.49, "lower_mark_eV": -6.2, "upper_mark_eV": -1.1}, "Zn 3d": {"electrons_per_atom": 10.0, "centre_eV": -7.07, "lower_mark_eV": -7.4, "upper_mark_eV": -5.8}}, "states_at_the_fermi_level_per_eV_per_atom": 0.7, "mean_states_per_eV_per_atom_in_ranges_from_the_fermi_level": {"−1.5 to 0 eV": 0.88, "−0.3 to 0 eV": 0.72, "0 to 0.3 eV": 0.63, "0 to 1.5 eV": 0.4}, "shares_at_the_fermi_level_percent": {"Pt 5d": 82, "Nb 4d": 3, "the rest": 14}, "states_at_the_fermi_level_per_eV_per_atom_of_its_element": {"Nb 4d": 0.36, "Pt 5d": 0.77, "Zn 3d": 0.013}}, "structure": {"cell": {"a": 3.922, "c": 15.591}, "sites": [["Nb", "1a", 0, 0, 0], ["Pt", "1c", 0.5, 0.5, 0], ["Pt", "1d", 0.5, 0.5, 0.5], ["Pt", "2h", 0.5, 0.5, 0.251], ["Pt", "4i", 0, 0.5, 0.1253], ["Pt", "4i", 0, 0.5, 0.3761], ["Zn", "1b", 0, 0, 0.5], ["Zn", "2g", 0, 0, 0.2556]], "relaxed_in": "r²SCAN", "starting_structure": "a guess, made by putting other elements into another crystal's structure, and relaxing or resizing it with learned potentials"}, "ground_state": {"method": "r²SCAN", "program": "our DFT code", "energy_above_hull_meV_per_atom": 2, "magnetic_order": "none"}, "notes_on_the_results": {"notes": ["Within 1.5 eV of the Fermi level the density of states, per eV and atom and averaged over about 0.1 eV, is highest (1.44) at the lower end of that range. Within 1.5 eV of the Fermi level it is lowest (0.22) at +0.80 eV."]}, "run_times": {"this_property": ["Our DFT code, r²SCAN single point with density of states (16 atoms, 243 k-points, 1,445-point k-mesh for the density of states): 55 s on 16 vCPUs (Intel Xeon)."]}}